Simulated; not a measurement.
{"formula": "Mo2SbO8", "space_group": "C2/m", "property": "relaxed structure and formation energy", "method": {"name": "r²SCAN+U+rVV10 (U = 2.7 eV on Mo)", "program": "dft", "known_error": "On oxides and halides with a U in our tests, it missed measured formation enthalpies by 0.03 eV per atom and volumes by 2% on average. Its competing phases and elements may have used any of our builds. Put on one zero, their energies agreed within 0.13 meV per atom in nine of ten, but about one magnetic run in fifty ended in another state."}, "notes": ["The values with spin–orbit coupling rest on a further run, with no atom moved and the spins started along c. All the others leave it out.", "The energies of the metals with a U, and of O₂, F₂ and Cl₂, each have a shift that is fitted to measured formation enthalpies.", "A label such as O1 counts that element's sites, in the structure's order.", "The formation energy is relative to Mo's fitted energy, rhombohedral Sb and O₂'s fitted energy.", "Its gap is called direct or indirect in the zone of the magnetic cell, which is twice as large as the crystal's primitive cell and folds its bands.", "r²SCAN+U+rVV10 can choose the wrong magnetic order, or give one to a crystal that really has none."], "caution": "Some of these results are doubtful; see the notes after them.", "structure": {"cell": {"a": 9.088, "b": 6.129, "c": 4.957, "beta": 92.28}, "sites": [["Mo", "4i", 0.3619, 0, 0.3214], ["Sb", "2a", 0, 0, 0], ["O", "4i", 0.1599, 0, 0.28], ["O", "4i", 0.3954, 0, 0.6757], ["O", "8j", 0.1101, 0.2225, 0.8039]], "relaxed_in": "r²SCAN+U+rVV10 (U = 2.7 eV on Mo)", "before_relaxation": {"source": "a calculated one from the Alexandria database", "space_group": "P-3m1", "cell": {"a": 5.935, "c": 6.437}, "sites": [["Mo", "2d", "1/3", "2/3", 0.2802], ["Sb", "1a", 0, 0, 0], ["O", "2d", "1/3", "2/3", 0.548], ["O", "6i", 0.1656, 0.8344, 0.1865]]}}, "values": {"formation_energy_eV_per_atom": -1.701, "energy_above_hull_meV_per_atom": 107, "band_gap_eV": 0.37, "gap_is_direct": false, "least_direct_gap_eV": 0.54, "density_g_per_cm3": 5.32, "volume_Å3_per_atom": 12.54, "magnetic_order": "antiferromagnetic", "kind_of_order_is_decided_in_this_method": false, "net_moment_μB_per_formula_unit": 0.0, "formation_energy_with_spin_orbit_eV_per_atom": -1.697, "band_gap_with_spin_orbit_eV": 0.37, "dimensions_of_bonding": 3, "is_polar": false, "nearest_neighbours_Å": {"Mo–O": 1.77, "Sb–O": 1.97}, "neighbours": {"Mo": "5 O (4 at 1.77 to 1.84 and 1 at 2.20 Å)", "Sb": "6 O at 1.97 Å [SbO₆ octahedron]", "O1": "1 Mo at 1.84 Å and 1 Sb at 1.97 Å (Mo–O–Sb 142°)", "O2": "2 Mo at 1.77 and 2.20 Å (98° apart)", "O3": "1 Mo at 1.83 Å and 1 Sb at 1.97 Å (Mo–O–Sb 153°)"}, "shortest_distances_of_other_pairs_Å": {"Mo–Mo": 3.01, "Mo–Sb": 3.6}, "lowest_mixture_of_other_formulas": [{"formula": "MoO3", "space_group": "P2_1/c", "share_of_atoms": 0.727, "formation_energy_eV_per_atom": -1.884}, {"formula": "SbO2", "space_group": "C2/c", "share_of_atoms": 0.273, "formation_energy_eV_per_atom": -1.606, "structure_is_from": "the Materials Project"}], "energy_above_that_mixture_meV_per_atom": 107}, "notes_on_the_results": {"notes": ["A learned potential took the first steps in at least one of the crystal's relaxations, and DFT finished the one that gave this structure. No distortion of lower symmetry was looked for, except any that an order of spins or orbitals brings, so the crystal may be unstable against one.", "The hull is built from a list of measured and predicted phases of these elements, in the same method. Most of those were relaxed by a learned potential and then loosely by DFT, which in a few left the potential's cell as it was. Unlike the crystal, the competing phases and elements weren't searched for opposed orders of spins that no one atom holds, which could lower some of them.", "As its structure relaxed, its spins took another pattern, or gathered on other atoms, than in any order that was first compared. In most such crystals with a gap, another of our runs found a state with parallel spins that lay nearly as low, or lower. So its lead over parallel spins may not measure their coupling, and the kind of order isn't decided.", "The crystal's relaxation began in space group P-3m1 with 11 atoms in the primitive cell, and didn't keep that symmetry.", "Through its 5 O, Mo shares an edge with 1 Mo, and corners with 3 Sb. Through its 6 O, Sb shares corners with 6 Mo.", "The MoO₃ in the mixture lies 26 meV per atom below a measured form, which is in space group Pnma (COD 9014987).", "Another structure of this formula, one from the Materials Project in space group C2/c, lies 59 meV per atom above the crystal.", "Each spin is spread over several atoms or lies between them. The spin density's absolute value adds up to 1.18 μB per formula unit, and the moments within atomic spheres, without their signs, to 0.54. The state that counts as parallel spins has a net moment of 0.80 μB per formula unit.", "Against the structure on which the magnetic orders were first compared, the lowest one's relaxation strains the crystal by up to 15.6% and shifts atoms by up to 0.77 Å.", "Occupations of the d shells' natural orbitals, out of 1 for each spin, with U = 2.7 eV on Mo: Mo, majority 0.67, 0.40, 0.39, 0.37, 0.36 and minority 0.38 × 2, 0.37, 0.34, 0.28.", "Where a spin is spread over several atoms, as here, the gap in r²SCAN+U+rVV10 was mostly from a tenth to nearly all of HSE06's in our tests."]}, "run_times": {"relaxation_and_ground_state": ["The learned potential PET-MAD, first guess at the structure, which DFT may not use (11 atoms): 13 s on 4 vCPUs (AMD EPYC).", "r²SCAN+U+rVV10 single point, 7 runs (11 atoms): from 7 s (5×5×5 k-mesh, light settings) to 20 s (5×5×5 k-mesh, spin-polarised, light settings) on 4 vCPUs, summing to 80 s.", "r²SCAN+U+rVV10 single point, 4 runs (22 atoms, spin-polarised, light settings): from 5 s (75 k-points) to 12 s (72 k-points) on 16 vCPUs, summing to 34 s.", "r²SCAN+U+rVV10 relaxation, 7 runs (11 atoms): from 8 s (5×5×5 k-mesh, spin-polarised, 2 steps) to 22 s (336 k-points, spin-polarised, 8 steps) on 16 vCPUs (AMD EPYC), summing to 1.8 min.", "r²SCAN+U+rVV10 single point, 9 runs (spin-polarised, light settings): from 19 s to 60 s (both of those: 22 atoms, 72 k-points) on 4 vCPUs (Intel Xeon), summing to 5.0 min.", "r²SCAN+U+rVV10 single point, 8 runs (22 atoms, spin-polarised): from 5 s (36 k-points) to 2.0 min (450 k-points) on 16 vCPUs (Intel Xeon), summing to 9.5 min.", "r²SCAN+U+rVV10 relaxation, 3 runs (22 atoms, spin-polarised): from 8 s (72 k-points, 2 steps) to 2.1 min (120 k-points, 25 steps) on 16 vCPUs, summing to 3.1 min.", "r²SCAN+U+rVV10 search for the lowest filling of the orbitals (22 atoms, 12 k-points, spin-polarised, light settings): 2.7 min on 16 vCPUs (Intel Xeon).", "r²SCAN+U+rVV10 single point with band energies, 3 runs (22 atoms, spin-polarised): from 18 s (40 k-points, bands at 13 k-points) to 53 s (450 k-points, bands at 162 k-points) on 16 vCPUs (Intel Xeon), summing to 1.8 min.", "r²SCAN+U+rVV10+SOC single point with band energies (22 atoms, 40 k-points, bands at 13 k-points): 6.6 min on 16 vCPUs (Intel Xeon).", "Together these used 7.4 vCPU-hours."]}}